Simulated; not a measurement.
{"formula": "La3NiIr", "space_group": "C2/m", "property": "Bader charges", "method": {"name": "r²SCAN, with Bader's analysis of the density", "program": "our DFT code", "known_error": "In our tests on over 100 crystals, our DFT code's and VASP's mean charges of an element differed by 0.01 e in the median, and by about 0.3 e at most, in perchlorates, where our DFT code's match a calculation with all the electrons."}, "notes": ["Sites are numbered by element in the order of the structure's list, and are given only where an element's atoms differ by 0.05 e or more.", "A Bader charge is not an oxidation state: in a salt it's usually smaller, and in an alloy it also counts how the atoms share the space.", "Our own script averages the atoms' charges, and gives any maximum of the density on a bond between two like atoms of a non-metal or metalloid to those atoms.", "Electrons between the atoms, as in an electride, count as an atom's unless the density has a maximum there.", "The values leave out spin–orbit coupling."], "structure": {"cell": {"a": 14.397, "b": 4.308, "c": 9.794, "beta": 105.37}, "sites": [["La", "4i", 0.0428, 0, 0.3007], ["La", "4i", 0.3171, 0, 0.3757], ["La", "4i", 0.358, 0, 0.9995], ["Ni", "4i", 0.3219, 0, 0.6885], ["Ir", "4i", 0.1635, 0, 0.8103]], "relaxed_in": "r²SCAN", "starting_structure": "a calculated one from the Alexandria database"}, "values": {"mean_charges_e": {"La": 1.1, "Ni": -1.35, "Ir": -1.96}, "charges_of_unlike_sites_e": {"La1": 0.96, "La2": 1.16, "La3": 1.17}, "mean_basin_volumes_Å3": {"La": 28.9, "Ni": 26.4, "Ir": 33.2}}, "ground_state": {"method": "r²SCAN", "program": "our DFT code", "energy_above_hull_meV_per_atom": 49, "magnetic_order": "none"}, "run_times": {"this_property": ["Our DFT code, r²SCAN single point with Bader charges (10 atoms, 375 k-points): 25 s on 16 vCPUs (AMD EPYC)."]}}